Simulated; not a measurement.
{"formula": "BaSnGe", "space_group": "P3m1", "property": "relaxed structure and formation energy", "method": {"name": "r²SCAN", "program": "dft", "known_error": "On alloys and other crystals with few anions or none in our tests, it missed measured formation enthalpies by 0.05 eV per atom and volumes by 1.5% on average. Its competing phases and elements may have used one too. Put on one zero, their energies agreed within 0.13 meV per atom in nine of ten, but about one magnetic run in fifty ended in another state."}, "notes": ["A learned potential took the relaxation's first steps, and DFT finished it. No distortion of lower symmetry was looked for, except any that an order of spins or orbitals brings, so the crystal may be unstable against one.", "The values with spin–orbit coupling rest on a further run, with no atom moved. All the others leave it out.", "The hull is built from a list of measured and predicted phases of these elements, in the same method. Most of those were relaxed by a learned potential and then loosely by DFT, which in a few left the potential's cell as it was.", "The formation energy is relative to bcc Ba, grey Sn and diamond Ge.", "Our list of phases has no other structure of this formula, so none was compared."], "caution": "Some of these results are doubtful; see the notes after them.", "structure": {"cell": {"a": 4.467, "c": 5.551}, "sites": [["Ba", "1a", 0, 0, 0], ["Sn", "1b", "1/3", "2/3", 0.4406], ["Ge", "1c", "2/3", "1/3", 0.6339]], "relaxed_in": "r²SCAN", "before_relaxation": {"source": "a calculated one from the Alexandria database", "space_group": "P3m1", "cell": {"a": 4.517, "c": 5.536}, "sites": [["Ba", "1a", 0, 0, 0], ["Sn", "1b", "1/3", "2/3", 0.4395], ["Ge", "1c", "2/3", "1/3", 0.634]]}}, "values": {"formation_energy_eV_per_atom": -0.652, "energy_above_hull_meV_per_atom": 11, "cohesive_energy_eV_per_atom": 3.71, "band_gap_eV": 0.08, "gap_is_direct": false, "least_direct_gap_eV": 0.13, "density_g_per_cm3": 5.69, "volume_Å3_per_atom": 31.98, "magnetic_order": "none", "formation_energy_with_spin_orbit_eV_per_atom": -0.652, "band_gap_with_spin_orbit_eV": 0.06, "least_direct_gap_with_spin_orbit_eV": 0.06, "dimensions_of_bonding": 3, "is_polar": true, "nearest_neighbours_Å": {"Sn–Ge": 2.79, "Ba–Ge": 3.28}, "neighbours": {"Ba": "3 Ge at 3.28 Å and 3 Sn at 3.55 Å [3 more Sn at 4.04 Å]", "Sn": "3 Ge at 2.79 Å and 3 Ba at 3.55 Å [3 more Ba at 4.04 Å]", "Ge": "3 Sn at 2.79 Å and 3 Ba at 3.28 Å"}, "lowest_mixture_of_other_formulas": [{"formula": "BaGe2", "space_group": "Pnma", "share_of_atoms": 0.5, "formation_energy_eV_per_atom": -0.631, "structure_is_from": "the Materials Project"}, {"formula": "BaSn2", "space_group": "P-3m1", "share_of_atoms": 0.5, "formation_energy_eV_per_atom": -0.696, "structure_is_from": "the Materials Project"}], "energy_above_that_mixture_meV_per_atom": 11}, "notes_on_the_results": {"notes": ["With a gap as narrow as this crystal's, r²SCAN can put the wrong valley lowest, as it does in Ge.", "The relaxed crystal is itself among the listed phases, one from Alexandria.", "No moments survive from a start with parallel spins.", "The band gap is indirect, from a point near k = (0.1, 0, 0.37) to M. The least direct gap lies at a point near k = (0.1, 0, 0.37). Here k is in the reciprocal axes of the conventional cell.", "Spin–orbit coupling changes the gap little, and narrows the direct gaps little on average, so the bands are taken not to be inverted by it.", "In r²SCAN, a gap as narrow as this crystal's is often half the real one, or less."]}, "run_times": {"relaxation_and_ground_state": ["The learned potential PET-MAD, first guess at the structure, which DFT may not use (3 atoms): 14 s on 4 vCPUs (AMD EPYC).", "r²SCAN single point, 5 runs (3 atoms): from 3 s (144 k-points, light settings) to 13 s (525 k-points) on 4 vCPUs, summing to 35 s.", "r²SCAN relaxation (3 atoms, 243 k-points, 5 steps): 12 s on 4 vCPUs (Intel Xeon).", "r²SCAN single point with band energies, 5 runs (3 atoms, 288 k-points): from 7 s (bands at 18 k-points) to 16 s (bands at 30 k-points) on 4 vCPUs (Intel Xeon), summing to 60 s.", "r²SCAN+SOC single point with band energies, 2 runs (3 atoms, 144 k-points): 8 s (bands at 8 k-points) and 25 s (with a search for the band edges over many further k-points) on 4 vCPUs (Intel Xeon).", "Together these used 10 vCPU-minutes."]}}